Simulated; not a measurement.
{"film": "Cu", "face": "Cu(111)", "precursor": "Cu(hfac)(vtms)", "co_reactants": ["O3"], "abbreviations": {"vtms": "vinyltrimethylsilane, SiC5H12", "Hhfac": "hexafluoroacetylacetone (enol), C5H2O2F6", "hfac": "hexafluoroacetylacetonate, C5HO2F6"}, "about": "A calculated cycle of thermal atomic layer deposition (ALD), in growth on one face of the film itself, so it says nothing of nucleation on another material. Its values are calculated, and use a measurement only where they say so. The precursor and the process may never have been tried, and volatility wasn't calculated. * marks an adsorbed species, (g) a gas and (s) a solid. Formulas show which atoms are joined, and no multiple bonds.", "caveat": "In rev-vdW-DF2's tests of this slab with Cl, CO and an adatom, a finer k-mesh than the energies' moved an energy of adsorption by up to 0.02 eV (1.4%), a wider cell (where the site was the same) by 0.03 eV (2.2%), and more held layers by 0.04 eV (3.0%), where the percentages are of those energies' mean size.", "series": ["Thermal ALD on Cu(111) with O3, in which the metal's precursor changes", "Thermal ALD on Cu(111) from Cu(hfac)(vtms), in which the co-reactant changes", "Thermal ALD from Cu(hfac)(vtms) and O3, in which the film or its face changes"], "method": {"slab": "The slab was cut from the crystal at rev-vdW-DF2's lattice (a = 3.608 Å), and is 6.2 Å thick, with its lowest 50% of atoms held.", "dft": "Plane-wave PAW DFT in our DFT code. Each adsorbed fragment and each step was calculated alone on a slab about 11 to 14 Å wide. Learned potentials proposed poses and paths, and rev-vdW-DF2 gave the structures and the adsorbates' harmonic vibrations. r²SCAN+rVV10, optB88-vdW and RPBE are single points on those. optB88-vdW is close kin to rev-vdW-DF2, so their agreement shows little. RPBE has no dispersion, and can leave a molecule unbound on those structures, which acts as a false barrier to its landing, so its kinetics means little for bulky precursors.", "network": "The steps were listed by rule: the loss of each ligand, the scissions of small fragments, chosen transfers of H and of ligands, and the ways to volatile products. A step outside that list may be faster. A metal complex or silane that any of our cycles doses is taken only in the pose in which it lands, even where a step makes it on the face. Some have a form that is lower by 0.2 to about 2 eV, so such a step can be far too slow. A larger ligand breaks down only by the one or two routes that a rough search with the learned potential PET-MAD found easiest, and takes H in one order. That choice matters: for one Ru precursor, adding other cycles' carbon fragments cut the growth 7 to 600 times, and the precursor's own deposition thousands of times.", "rates": "Harmonic transition-state theory, on the adsorbates' own modes less a saddle's lowest, with those under 50 cm⁻¹ raised to that, and ideal gases with their full entropy. There's no tunnelling, and equivalent paths count once. Diffusion and a molecule's landing in its adsorbed state are assumed to have no barrier. An atom joins or leaves a solid, with no barrier, as a bare adatom. On a flat face a lone one usually lies well above the solid, so the last ligand may leave more easily at a real step or island. A metal atom can also do so with one of the face's O, as at a kink, and in a further run with one halogen. Either can give etching, which may or may not be real. Where DFT's layers of a compound film's own elements, or of Al or Zn, gather into islands, atoms also pass straight between those and the solids, which can speed etching as well as growth, though a step's values are a lone adatom's. Other atoms first have to leave theirs.", "simulation": "Our own mean-field rate equations, with 15 sites a nm² and nothing fitted to measurements, ran from the clean face for up to 100 cycles. Residues can go on building up for thousands, so even a growth that isn't marked as still changing may later fall, or stop. By-products never return, one with a metal, Si or B but no C or H leaves no faster than its vapour pressure in that functional allows (where it isn't also a reactant, and the calculated solids and 100 Pa of O2 can make it up; RPBE's is often many powers of ten above the others', and can give false etching), and the face keeps its structure. In a cycle, residues stay on top and block the face, and a solid that their chemical potentials favour is only noted. The precursor was also run by itself, on the steps that all its cycles on this face share, and once more with its metal's carbides, nitrides, oxides and phosphides free to grow and one atomic layer of the film within reach. Any carbon of its own can also become graphite, with no barrier, in a third such run, and in no other. In those three its own O, and its N except on a nitride, are crowded as its other fragments are. No other solid has a surface of its own, so the model can miss the growth of an oxide that ends a real window. The cycles ended sooner only where they repeated exactly, or were very slow to integrate. Any others are marked as still changing if their deposit varied by over 5% plus 0.005 atoms a nm² in the last 30, unless they swing. A swing's mean can depend on the time steps. Bare foreign adatoms that are under 1e-20 a site name no solid, unless the face also holds islands of them, or bare carbon chains.", "crowding": "A fragment's binding weakens as in DFT's layers of it, or of one with the same two or more atoms other than H, and steeply beyond the densest, which a small cell can make too sharp for a large ligand. Any other, and NH3, is raised by the layer's spreading pressure times its van der Waals footprint, and if it's volatile by at most its binding. Any attraction in DFT's layers is left out, unless single atoms gather into islands. A gas with a calculated vapour pressure counts as volatile above 1e-4 Pa, a sharp switch that can itself start or stop the growth. Only this cycle's own layers lend their curves, so another cycle on this face may crowd the same fragment differently. A molecule that may lie on top of the layer takes almost no room, so one that evaporates slowly can pile up past a layer. A metal complex's saddle is raised as its reactants are, and any other by the mean of its two sides. There are no hydrogen bonds between unlike species, so NH3 and H2O are hindered too much. In 5678 of our rev-vdW-DF2 calculations of a fragment or a saddle in a layer of another, made after this rule was chosen, the mean rise was 0.52 eV, and 0.80 eV by this rule, whose mean error was 0.50 eV (77% of the rises' mean size). 40% of those layers were of O, CO, Cl or F, and 75% on pure metals. A full layer can jam, since a step's products need their whole size in it, which can give a false lack of growth. Growth can be very sensitive to those sizes: making one residue 7% smaller cut one cycle's a hundredfold, and giving fragments that differ only in H their own sizes, in place of one, moved some onsets by over 200 K, in several functionals alike. The model also assumes that H crowds only H, that bare metal atoms crowd only each other, that a co-reactant's own O, N, halogen, Si, B, Al or Zn species crowd only each other (but for O beside a halide or oxide precursor), and that all the rest crowd each other. In DFT's layers those groups do crowd each other. The assumption stands in for a real layer's defects and for reactions on top of it, so the groups' amounts can add up to more than a real face holds. One further run has a single group. Where a layer was calculated in two cells, and its lone fragment binds more strongly in the wider one than in the narrower, that gain is left out, as is any smaller repulsion."}, "checks_against_measurements": ["This model missed our pass mark against published processes (70% of each outcome right, and temperatures within 50 K, better than guessing their median and 75% in order). So did an earlier version, whose cases guided its changes. It ran at its own doses, on flat faces, and is fitted to no case, but wasn't built blind to any. Growth counted, self-limited or not, at any temperature that the paper tried, unless one foreign solid stayed favoured. The figures are rev-vdW-DF2's. Its new cases are too few for a pass. Of 6 processes that grew the metal, it grew it in 3, but all of those are just old cases with one more dose. In 6 that grew an oxide or a nitride, it grew no metal, but nothing else either. For 7 precursors, its temperatures of decomposition were a mean 219 K from the published ones (42% of the absolute temperature; +162 K with its sign), or 120 K (23%; +40 K) if their carbon can become graphite, against 85 K for guessing their median. Many of the published ones are only upper bounds, and one is disputed. On the old cases, which are no test of the changes, it grew the metal in 19 of the 24 that did (RPBE in 4, and rev-vdW-DF2 in 2 if every adsorbate crowds every other), and wrongly in 3 of the 11 that didn't. It was off by 78 K (16%; +58 K) in 18 lowest reported temperatures of growth, against 47 K for guessing, and by 267 K (50%; +255 K) in 8 of decomposition, or 126 K (24%; +37 K) with graphite, against 86 K. Temperatures outside 50 to 650 °C count as those ends, and without graphite 9 of the 15 precursors didn't decompose below 650 °C. Most of the processes that grew the metal burn the ligands of Ru, Rh or Ir, and none confirms the model's growth from a chloride, or of a silicide or an aluminide.", "The model also missed our pass mark on published processes for Co, Cu, Ni, Pt, W and four nitrides, with no silicide or aluminide among them. They were listed beforehand, but the model was then changed after runs on closely related cycles, and a few weren't calculated. In rev-vdW-DF2 it grew the metal in 13 of 15 that did (7 if every adsorbate crowds every other, and 4 in RPBE), though two of those were only a Cu precursor's own decomposition. The count stayed at 13 until more of nitrogen's steps were added, which made it 14, but that came after these results had been seen, so the gain is no test. It grew the metal in just 2 of 12 more that had been set aside as poorer tests. It grew a conducting nitride in 2 of 10 that did, and only from 450 °C. Of 28 that gave an oxide, another nitride or nothing, it wrongly grew the conductor in 11 (4 with that crowding), and nothing in 14. With O₂ or O₃ as the only co-reactant, all 12 processes of Co, Cu, Ni and W really gave oxides, but it gave the metal in 7. It was off by a mean 122 K (23% of the absolute temperature; +89 K with its sign) in 11 lowest reported temperatures of growth, most of all on the nitrides, against 79 K for guessing their median. In 11 temperatures of decomposition, many only bounds and none on Cu or Ni, it was off by 264 K (51%; +264 K), or 135 K (26%; +84 K) with graphite, against 66 K. Those figures count as 650 °C the 2 that didn't grow below that, and the 7 that didn't decompose (1 with graphite).", "Against the tabulated enthalpies of 26 whole reactions of 12 precursors (halides, carbonyls and RuO₄), for each molecule of precursor, the mean absolute error was 1.57 eV (47% of the mean size) in rev-vdW-DF2, 1.59 (47%) in r²SCAN+rVV10, 1.94 (57%) in optB88-vdW and 1.76 (52%) in RPBE. Every one was too far uphill in every method, so the methods' spread doesn't show this error. VASP repeated three of them in all but RPBE, and was a further 0.05 to 0.36 eV uphill (2% to 13% of the error). In rev-vdW-DF2, 93 differences between them of over 0.3 eV (5.1 on average) were 15% off, and 95% had the right sign. So rev-vdW-DF2 missed our pass mark (0.5 eV and 15%). For 3 that burn two precursors' ligands, the mean absolute error was 5.53 eV (8.9% of the mean size) in rev-vdW-DF2, 4.46 (7.1%) in r²SCAN+rVV10, 5.67 (9.1%) in optB88-vdW and 4.88 (7.8%) in RPBE. So rev-vdW-DF2 missed our pass mark (the same).", "Against 15 barriers of small molecules on Ru, Rh, Ir and NiAl, derived from measurements (three are those of functionals that match molecular beams, one of them RPBE), the mean absolute error was 0.41 eV (46% of the mean size) in rev-vdW-DF2, 0.50 (55%) in r²SCAN+rVV10, 0.35 (39%) in optB88-vdW and 0.16 (18%) in RPBE. On average rev-vdW-DF2 put the 7 from the gas 0.56 eV (77%) too low, the 5 splittings on the surface 0.29 eV (31%) too low and the 3 recombinations 0.28 eV (22%) too high. In rev-vdW-DF2, 29 differences between them of over 0.2 eV (0.87 on average) were 58% off, and 86% had the right sign. So rev-vdW-DF2 missed our pass mark (0.2 eV and 25%, with differences under 50% off and 85% right in sign). RPBE met it. Trends between faces are barely tested. No measured case had a halogen, a precursor or a large ligand, or was on Mo or a silicide.", "Against 9 binding energies of H, O and small molecules on Ru, Rh and Ir, derived from measurements, the mean absolute error was 0.33 eV (29% of the mean size) in rev-vdW-DF2, 0.49 (43%) in r²SCAN+rVV10, 0.33 (29%) in optB88-vdW and 0.29 (25%) in RPBE. In rev-vdW-DF2, all of them were too strong. RPBE's error is mostly that of NH₃ and two alkanes, which it binds too weakly or not at all. So rev-vdW-DF2 missed our pass mark (0.2 eV and 25%, with differences under 50% off and 85% right in sign). Trends between faces are barely tested. No measured case had a halogen, a precursor or a large ligand, or was on Mo or a compound."], "this_network": {"fragments": 122, "steps": {"with a saddle": 186, "with no saddle on their lowest proposed path": 1, "with an estimated top": 4, "dropped, since a fragment of theirs falls apart by itself": 1}, "layers": 14}, "how_steps_are_given": "All are for the bare face, and count from reactants that lie apart, so crowding changes them. A rate is the constant times each reactant's coverage, and a landing's is for one site at its dose's pressure. The lists of fastest steps rank only scissions, chosen transfers and desorption, and not additions or most other reverse steps, which may be faster.", "cycle": {"simulation": "rev-vdW-DF2's at 625 °C", "outcome": "self-limited growth", "its last cycle's balance for each Cu atom, to two figures, without traces but with side reactions, which an endless supply of gas can make huge": "Cu(hfac)(vtms)(g) + 4.8e+06 O3(g) → Cu(s) + vtms(g) + 1.2 CF4(g) + 0.045 CF2O(g) + 1.9 CO2(g) + 1.8 CO(g) + 7.2e+06 O2(g) + HF(g)", "route": "One closed route along that cycle's net flows, for one unit of Cu. Others run beside it, so its net reaction needn't be the balance.", "net": {"reaction": "Cu(hfac)(vtms)(g) + 21/8 O3(g) → Cu(s) + vtms(g) + 5/4 CF4(g) + 7/8 CO2(g) + 23/8 CO(g) + 21/8 O2(g) + HF(g)", "electronic energy, and free energy at 200, 300 and 400 °C with each gas at 1 bar, in eV": {"rev-vdW-DF2": [-6.81, -11.55, -12.48, -13.39], "r²SCAN+rVV10": [-7.8, -12.54, -13.47, -14.38], "optB88-vdW": [-7.03, -11.78, -12.71, -13.62], "RPBE": [-8.23, -12.98, -13.9, -14.82]}, "by_other_methods": {"about": "Enthalpy at 298 K, partly from measurement. The gases and the solid's free atoms are in each method, in Gaussians, with rev-vdW-DF2's vibrations. It has no spin–orbit coupling, whose lowering of a heavy atom would put deposition further downhill. No rate or simulation uses it. Against the tabulated enthalpies of 12 reductions of gaseous halides and oxides by H₂, the mean absolute error was 0.46 eV (20% of the mean size) in ωB97M-V, 0.55 (23%) in ωB97M(2) and 0.35 (15%) in CCSD(T). So ωB97M-V missed our pass mark (0.5 eV and 15%). On the 26 reactions by which the slabs' methods were checked, the mean absolute error was 0.72 eV (21% of the mean size) in ωB97M-V, 0.85 (25%) in ωB97M(2) and 0.32 (9.4%) in CCSD(T). On the 3 that burn ligands, the mean absolute error was 1.68 eV (2.7% of the mean size) in ωB97M-V, 1.68 (2.7%) in ωB97M(2) and 0.32 (2.1%) in CCSD(T) (on the 1 that gave a value). No scored case had Rh or Ir.", "enthalpy_at_25_°C_eV": {"CCSD(T)": -8.98, "ωB97M-V": -9.87, "ωB97M(2)": -9.55}}}, "doses": [{"dose": "Cu(hfac)(vtms)", "sum": "Cu(hfac)(vtms)(g) → Cu(s) + vtms(g) + 5/4 CF4(g) + 2 CO(g) + HF(g) + 7/8 C2*", "steps": [{"step": "Cu(hfac)(vtms)(g) → Cu(hfac)(vtms)*", "rev-vdW-DF2": [-1.21, 0.0, 3.6, 3.6, 3.5], "r²SCAN+rVV10": [-1.69, 0.0, 3.6, 3.6, 3.5], "optB88-vdW": [-1.57, 0.0, 3.6, 3.6, 3.5], "RPBE": [0.81, 0.81, -10.1, -8.4, -7.2]}, {"step": "Cu(hfac)(vtms)* → Cu(vtms)* + hfac*", "rev-vdW-DF2": [0.3, 0.3, 10.7, 11.3, 11.7], "r²SCAN+rVV10": [0.18, 0.18, 11.9, 12.1, 12.2], "optB88-vdW": [0.41, 0.41, 9.4, 10.3, 10.9], "RPBE": [0.07, 0.07, 12.7, 12.7, 12.8], "bonds_at_the_saddle": "Cu–O 2.42 Å", "log10_prefactor": 13.9}, {"step": "hfac* → CF3C(O)CC(CF3)O* + H*", "rev-vdW-DF2": [0.37, 1.15, 1.7, 3.6, 4.9], "r²SCAN+rVV10": [0.22, 1.15, 1.8, 3.6, 4.9], "optB88-vdW": [0.46, 1.26, 0.6, 2.6, 4.1], "RPBE": [0.62, 1.3, 0.2, 2.3, 3.8], "bonds_at_the_saddle": "C–H 1.70 Å", "log10_prefactor": 13.7}, {"step": "CF3C(O)CC(CF3)O* → CF2C(O)CC(CF3)O* + F*", "rev-vdW-DF2": [0.59, 0.94, 3.6, 5.3, 6.5], "r²SCAN+rVV10": [0.36, 0.93, 3.6, 5.3, 6.5], "optB88-vdW": [0.58, 0.91, 3.9, 5.5, 6.7], "RPBE": [0.94, 1.16, 1.2, 3.3, 4.8], "bonds_at_the_saddle": "C–F 1.98 Å", "log10_prefactor": 13.5}, {"step": "CF2C(O)CC(CF3)O* → CF3C(O)CC(CF)O* + F*", "rev-vdW-DF2": [0.03, 0.8, 5.1, 6.5, 7.5], "r²SCAN+rVV10": [-0.21, 0.7, 6.1, 7.3, 8.2], "optB88-vdW": [0.0, 0.75, 5.6, 7.0, 7.9], "RPBE": [0.19, 0.92, 3.8, 5.4, 6.6], "bonds_at_the_saddle": "C–F 2.04 Å", "log10_prefactor": 13.5}, {"step": "CF3C(O)CC(CF)O* → CF2C(O)CC(CF)O* + F*", "rev-vdW-DF2": [0.55, 0.79, 4.9, 6.4, 7.4], "r²SCAN+rVV10": [0.44, 0.79, 5.0, 6.4, 7.4], "optB88-vdW": [0.51, 0.75, 5.4, 6.7, 7.7], "RPBE": [0.67, 0.93, 3.4, 5.1, 6.3], "bonds_at_the_saddle": "C–F 2.06 Å", "log10_prefactor": 13.3}, {"step": "CF2C(O)CC(CF)O* → CF2C(O)CCO* + CF*", "rev-vdW-DF2": [0.09, 0.93, 3.5, 5.2, 6.3], "r²SCAN+rVV10": [0.1, 0.83, 4.5, 6.0, 7.0], "optB88-vdW": [0.05, 0.95, 3.2, 4.9, 6.1], "RPBE": [-0.14, 1.17, 0.9, 3.0, 4.4], "bonds_at_the_saddle": "C–C 2.13 Å", "log10_prefactor": 13.3}, {"step": "Cu(vtms)* → Cu* + vtms*", "note": "Its top is the highest of several saddles.", "rev-vdW-DF2": [0.73, 0.81, 4.4, 5.9, 7.0], "r²SCAN+rVV10": [0.72, 0.84, 4.2, 5.7, 6.8], "optB88-vdW": [0.73, 0.79, 4.7, 6.2, 7.2], "RPBE": [1.13, 1.13, 0.9, 3.1, 4.6], "bonds_at_the_saddle": "Cu–C 3.09 Å", "log10_prefactor": 13.1}, {"step": "vtms* → vtms(g)", "rev-vdW-DF2": [0.59, 0.59, 11.5, 12.5, 13.1], "r²SCAN+rVV10": [0.9, 0.9, 8.2, 9.7, 10.8], "optB88-vdW": [0.66, 0.66, 10.7, 11.8, 12.6], "RPBE": [-0.61, 0.0, 13.0, 13.1, 13.1], "log10_prefactor": 17.7}, {"step": "CF2C(O)CCO* → CFC(O)CCO* + F*", "rev-vdW-DF2": [-0.16, 0.58, 7.0, 8.1, 8.8], "r²SCAN+rVV10": [-0.4, 0.51, 7.8, 8.8, 9.4], "optB88-vdW": [-0.17, 0.56, 7.3, 8.3, 9.0], "RPBE": [-0.02, 0.69, 5.9, 7.2, 8.1], "bonds_at_the_saddle": "C–F 2.15 Å", "log10_prefactor": 13.2}, {"step": "CFC(O)CCO* → CFCO* + CCO*", "rev-vdW-DF2": [0.15, 0.59, 7.2, 8.3, 9.0], "r²SCAN+rVV10": [-0.03, 0.57, 7.4, 8.4, 9.2], "optB88-vdW": [0.21, 0.58, 7.3, 8.3, 9.1], "RPBE": [0.16, 0.61, 7.0, 8.1, 8.9], "bonds_at_the_saddle": "C–C 2.25 Å", "log10_prefactor": 13.5}, {"step": "CFCO* → CCO* + F*", "rev-vdW-DF2": [-1.49, 0.33, 9.9, 10.5, 11.0], "r²SCAN+rVV10": [-1.73, 0.44, 8.7, 9.6, 10.2], "optB88-vdW": [-1.6, 0.22, 11.0, 11.5, 11.8], "RPBE": [-1.52, 0.25, 10.7, 11.2, 11.6], "bonds_at_the_saddle": "C–F 1.78 Å", "log10_prefactor": 13.4}, {"step": "CCO* → CO* + C*", "times": "2", "rev-vdW-DF2": [1.94, 2.43, -12.3, -7.8, -4.7], "r²SCAN+rVV10": [1.86, 2.45, -12.5, -8.0, -4.9], "optB88-vdW": [2.0, 2.46, -12.5, -8.1, -4.9], "RPBE": [2.12, 2.56, -13.6, -8.9, -5.7], "bonds_at_the_saddle": "C–C 2.06 Å", "log10_prefactor": 13.6}, {"step": "CO* → CO(g)", "times": "2", "rev-vdW-DF2": [0.93, 0.93, 6.4, 7.9, 9.0], "r²SCAN+rVV10": [1.14, 1.14, 4.1, 6.1, 7.4], "optB88-vdW": [0.86, 0.86, 7.1, 8.5, 9.5], "RPBE": [0.47, 0.47, 11.2, 11.9, 12.4], "log10_prefactor": 16.1}, {"step": "2 C* → C2*", "times": "7/8", "note": "Its top isn't a converged saddle, but is held where a learned potential's was.", "rev-vdW-DF2": [-3.13, 0.0, 13.0, 13.1, 13.1], "r²SCAN+rVV10": [-3.19, 0.0, 13.0, 13.1, 13.1], "optB88-vdW": [-3.19, 0.0, 13.0, 13.1, 13.1], "RPBE": [-3.19, 0.0, 13.0, 13.1, 13.1], "log10_prefactor": 13.1}, {"step": "C* + F* → CF*", "times": "1/4", "rev-vdW-DF2": [-0.65, 1.08, 1.9, 3.9, 5.3], "r²SCAN+rVV10": [-0.35, 1.31, -0.6, 1.9, 3.6], "optB88-vdW": [-0.61, 1.09, 1.8, 3.8, 5.2], "RPBE": [-0.87, 0.99, 2.9, 4.7, 6.0], "bonds_at_the_saddle": "C–F 2.08 Å", "log10_prefactor": 13.4}, {"step": "CF* + F* → CF2*", "times": "5/4", "rev-vdW-DF2": [0.32, 1.01, 2.7, 4.6, 5.9], "r²SCAN+rVV10": [0.57, 1.21, 0.6, 2.8, 4.4], "optB88-vdW": [0.33, 0.99, 2.9, 4.8, 6.1], "RPBE": [0.17, 0.96, 3.2, 5.0, 6.3], "bonds_at_the_saddle": "F–C 2.03 Å", "log10_prefactor": 13.5}, {"step": "CF2* + F* → CF3*", "times": "5/4", "rev-vdW-DF2": [-0.24, 0.25, 10.0, 10.5, 10.8], "r²SCAN+rVV10": [-0.04, 0.32, 9.3, 9.9, 10.3], "optB88-vdW": [-0.23, 0.24, 10.2, 10.6, 11.0], "RPBE": [-0.44, 0.2, 10.6, 11.0, 11.2], "bonds_at_the_saddle": "C–F 2.24 Å", "log10_prefactor": 12.7}, {"step": "CF3* + F* → CF4*", "times": "5/4", "rev-vdW-DF2": [-0.23, 1.59, -3.1, -0.1, 2.0], "r²SCAN+rVV10": [0.05, 1.81, -5.4, -2.0, 0.3], "optB88-vdW": [-0.13, 1.61, -3.3, -0.3, 1.8], "RPBE": [-0.73, 1.25, 0.5, 2.9, 4.5], "bonds_at_the_saddle": "F–C 2.14 Å", "log10_prefactor": 13.9}, {"step": "CF4* → CF4(g)", "times": "5/4", "rev-vdW-DF2": [0.13, 0.13, 13.0, 13.1, 13.1], "r²SCAN+rVV10": [0.2, 0.2, 12.9, 13.1, 13.1], "optB88-vdW": [0.2, 0.2, 13.0, 13.1, 13.1], "RPBE": [-0.08, 0.0, 13.0, 13.1, 13.1], "log10_prefactor": 14.3}, {"step": "F* + H* → HF*", "rev-vdW-DF2": [0.23, 1.08, 2.9, 4.8, 6.2], "r²SCAN+rVV10": [0.61, 1.38, -0.3, 2.2, 4.0], "optB88-vdW": [0.25, 1.1, 2.7, 4.7, 6.1], "RPBE": [-0.12, 0.96, 4.2, 5.9, 7.2], "bonds_at_the_saddle": "F–H 1.49 Å", "log10_prefactor": 14.4}, {"step": "HF* → HF(g)", "rev-vdW-DF2": [0.15, 0.15, 11.9, 12.1, 12.2], "r²SCAN+rVV10": [0.2, 0.2, 11.4, 11.6, 11.8], "optB88-vdW": [0.17, 0.17, 11.7, 11.9, 12.0], "RPBE": [0.02, 0.02, 13.0, 13.1, 13.1], "log10_prefactor": 13.4}, {"step": "Cu* → Cu(s)", "reaction_energy_eV": {"rev-vdW-DF2": -0.81, "r²SCAN+rVV10": -0.97, "optB88-vdW": -0.76, "RPBE": -0.7}}]}, {"dose": "O3", "sum": "21/8 O3(g) + 7/8 C2* → 7/8 CO2(g) + 7/8 CO(g) + 21/8 O2(g)", "steps": [{"step": "O3(g) → O3*", "times": "21/8", "rev-vdW-DF2": [-2.43, 0.0, 5.1, 5.0, 5.0], "r²SCAN+rVV10": [-3.0, 0.0, 5.1, 5.0, 5.0], "optB88-vdW": [-2.55, 0.0, 5.1, 5.0, 5.0], "RPBE": [-1.52, 0.0, 5.1, 5.0, 5.0]}, {"step": "O3* → O2* + O*, with no saddle by assumption", "times": "21/8", "note": "Many starts of O3* fell apart as they relaxed on the learned potential PET-MAD, so the simulation lets it split and rejoin with no saddle, beside any path that has one. DFT didn't test that.", "reaction_energy_eV": {"rev-vdW-DF2": -1.63, "r²SCAN+rVV10": -1.96, "optB88-vdW": -1.66, "RPBE": -1.41}}, {"step": "C2* + O* → CCO*", "times": "7/8", "rev-vdW-DF2": [-1.55, 1.54, -3.0, -0.2, 1.8], "r²SCAN+rVV10": [-1.17, 1.84, -6.2, -2.8, -0.4], "optB88-vdW": [-1.55, 1.54, -3.0, -0.2, 1.8], "RPBE": [-2.01, 1.5, -2.5, 0.2, 2.2], "bonds_at_the_saddle": "C–O 1.82 Å", "log10_prefactor": 13.4}, {"step": "CCO* + O* → CC(O)O*", "times": "7/8", "rev-vdW-DF2": [0.86, 1.18, 0.2, 2.4, 3.9], "r²SCAN+rVV10": [1.08, 1.3, -1.1, 1.3, 3.0], "optB88-vdW": [0.9, 1.21, -0.1, 2.1, 3.6], "RPBE": [0.78, 1.28, -0.9, 1.5, 3.1], "bonds_at_the_saddle": "C–O 1.79 Å", "log10_prefactor": 12.8}, {"step": "CC(O)O* → CO2* + C*", "times": "7/8", "rev-vdW-DF2": [0.43, 0.76, 5.6, 7.0, 8.0], "r²SCAN+rVV10": [0.47, 0.78, 5.4, 6.9, 7.9], "optB88-vdW": [0.41, 0.75, 5.7, 7.1, 8.1], "RPBE": [0.1, 0.69, 6.3, 7.6, 8.5], "bonds_at_the_saddle": "C–C 2.13 Å", "log10_prefactor": 13.7}, {"step": "CO2* → CO2(g)", "times": "7/8", "rev-vdW-DF2": [0.14, 0.14, 12.6, 12.7, 12.8], "r²SCAN+rVV10": [0.21, 0.21, 11.9, 12.1, 12.2], "optB88-vdW": [0.19, 0.19, 12.1, 12.3, 12.4], "RPBE": [-0.08, 0.0, 13.0, 13.1, 13.1], "log10_prefactor": 14.0}, {"step": "O2* → O2(g)", "times": "21/8", "rev-vdW-DF2": [0.99, 0.99, 6.3, 8.0, 9.2], "r²SCAN+rVV10": [1.16, 1.16, 4.5, 6.6, 8.0], "optB88-vdW": [1.06, 1.06, 5.6, 7.4, 8.7], "RPBE": [0.18, 0.18, 13.0, 13.1, 13.1], "log10_prefactor": 16.8}, {"step": "C* + O* → CO*", "times": "7/8", "rev-vdW-DF2": [-2.74, 0.99, 3.0, 4.8, 6.1], "r²SCAN+rVV10": [-2.49, 1.15, 1.2, 3.3, 4.8], "optB88-vdW": [-2.74, 0.99, 3.0, 4.8, 6.1], "RPBE": [-3.07, 0.97, 3.2, 5.0, 6.2], "bonds_at_the_saddle": "C–O 2.02 Å", "log10_prefactor": 13.5}, {"step": "CO* → CO(g)", "times": "7/8", "values": "as above"}]}]}, "competing_reactions": {"fastest_steps_of_each_reactant_and_ligand": {"Cu(hfac)(vtms)*": [{"step": "Cu(hfac)(vtms)* → Cu(vtms)* + hfac*", "values": "as above"}, {"step": "Cu(hfac)(vtms)* → Cu(hfac)(vtms)(g)", "rev-vdW-DF2": [1.21, 1.21, 5.1, 7.3, 8.7], "r²SCAN+rVV10": [1.69, 1.69, 0.1, 3.1, 5.2], "optB88-vdW": [1.57, 1.57, 1.3, 4.1, 6.0], "RPBE": [-0.81, 0.0, 13.0, 13.1, 13.1], "log10_prefactor": 17.9}, {"step": "Cu(hfac)(vtms)* + H* → Cu(vtms)* + Hhfac*", "note": "Its top is the highest of several saddles.", "rev-vdW-DF2": [0.4, 0.88, 4.7, 6.2, 7.3], "r²SCAN+rVV10": [0.72, 1.07, 2.7, 4.6, 5.9], "optB88-vdW": [0.51, 0.93, 4.1, 5.7, 6.9], "RPBE": [-0.31, 0.8, 5.5, 6.9, 7.9], "bonds_at_the_saddle": "Cu–O 2.01 Å, O–H 1.31 Å", "log10_prefactor": 14.0}], "O3*": [{"step": "O3* → O2* + O*", "rev-vdW-DF2": [-1.63, 0.03, 12.7, 12.8, 12.8], "r²SCAN+rVV10": [-1.96, 0.07, 12.4, 12.5, 12.6], "optB88-vdW": [-1.66, 0.03, 12.8, 12.8, 12.8], "RPBE": [-1.41, 0.04, 12.6, 12.7, 12.7], "bonds_at_the_saddle": "O–O 1.64 Å", "log10_prefactor": 13.1}, {"step": "O3* → O3(g)", "rev-vdW-DF2": [2.43, 2.43, -8.5, -4.1, -1.1], "r²SCAN+rVV10": [3.0, 3.0, -14.6, -9.1, -5.3], "optB88-vdW": [2.55, 2.55, -9.8, -5.2, -2.0], "RPBE": [1.52, 1.52, 1.2, 3.9, 5.7], "log10_prefactor": 17.2}], "vtms*": [{"step": "vtms* → vtms(g)", "values": "as above"}, {"step": "vtms* → Si(CH3)3* + CH2CH*", "rev-vdW-DF2": [0.44, 0.88, 2.6, 4.2, 5.4], "r²SCAN+rVV10": [0.26, 0.8, 3.5, 5.0, 6.0], "optB88-vdW": [0.54, 0.97, 1.7, 3.5, 4.7], "RPBE": [0.67, 1.17, -0.5, 1.6, 3.2], "bonds_at_the_saddle": "C–Si 2.49 Å", "log10_prefactor": 12.0}, {"step": "vtms* → Si(CH3)2(CHCH2)* + CH3*", "rev-vdW-DF2": [0.35, 1.42, -2.9, -0.3, 1.5], "r²SCAN+rVV10": [0.13, 1.32, -1.9, 0.6, 2.3], "optB88-vdW": [0.47, 1.54, -4.2, -1.4, 0.6], "RPBE": [0.72, 1.84, -7.4, -4.0, -1.7], "bonds_at_the_saddle": "Si–C 2.25 Å", "log10_prefactor": 12.2}], "hfac*": [{"step": "hfac* + O* → CF3C(O)CC(CF3)O* + OH*", "rev-vdW-DF2": [-0.19, 0.71, 6.3, 7.3, 8.1], "r²SCAN+rVV10": [-0.28, 0.77, 5.6, 6.7, 7.6], "optB88-vdW": [-0.12, 0.77, 5.6, 6.8, 7.6], "RPBE": [0.05, 0.87, 4.5, 5.9, 6.8], "bonds_at_the_saddle": "C–H 1.35 Å, H–O 1.30 Å", "log10_prefactor": 13.5}, {"step": "hfac* → CF2C(O)CHC(CF3)O* + F*", "rev-vdW-DF2": [0.14, 0.92, 3.3, 4.9, 6.0], "r²SCAN+rVV10": [-0.16, 0.85, 4.0, 5.5, 6.5], "optB88-vdW": [0.12, 0.87, 3.8, 5.3, 6.4], "RPBE": [0.69, 1.33, -1.2, 1.2, 2.9], "bonds_at_the_saddle": "C–F 1.93 Å", "log10_prefactor": 13.0}, {"step": "hfac* → CF3C(O)CC(CF3)O* + H*", "values": "as above"}]}, "the_precursor_alone": {"gases_given_off_less_taken_up_per_nm2": {"Cu(hfac)(vtms)(g)": -3.3, "vtms(g)": 3.3, "HF(g)": 2.0, "Cu(hfac)2(g)": 0.3, "C2H2(g)": 0.24, "Hhfac(g)": 0.067, "H2(g)": 0.0099}, "left_on_each_nm2": {"CF3C(O)CC(CF3)O*": 2.1, "F*": 1.2, "CCO*": 1.1}, "one_of_its_routes": "Cu(hfac)(vtms)(g) → 1/2 Cu(s) + 1/2 Cu(hfac)2(g) + vtms(g)", "steps": [{"step": "Cu(hfac)(vtms)(g) → Cu(hfac)(vtms)*", "values": "as above"}, {"step": "Cu(hfac)(vtms)* → Cu(vtms)* + hfac*", "values": "as above"}, {"step": "Cu(vtms)* → Cu* + vtms*", "values": "as above"}, {"step": "Cu* + hfac* → Cu(hfac)*", "times": "1/2", "rev-vdW-DF2": [-0.62, 0.06, 11.7, 11.8, 11.9], "r²SCAN+rVV10": [-0.56, 0.12, 11.2, 11.4, 11.5], "optB88-vdW": [-0.59, 0.04, 12.0, 12.1, 12.1], "RPBE": [-1.07, 0.0, 12.4, 12.4, 12.4], "bonds_at_the_saddle": "Cu–O 3.89 Å", "log10_prefactor": 12.4}, {"step": "Cu(hfac)* + hfac* → Cu(hfac)2*", "times": "1/2", "rev-vdW-DF2": [-0.04, 0.06, 11.8, 11.9, 12.0], "r²SCAN+rVV10": [0.01, 0.12, 11.1, 11.3, 11.5], "optB88-vdW": [-0.16, 0.0, 13.0, 12.9, 12.8], "RPBE": [0.17, 0.21, 10.1, 10.5, 10.8], "bonds_at_the_saddle": "Cu–O 2.46 Å", "log10_prefactor": 12.4}, {"step": "Cu(hfac)2* → Cu(hfac)2(g)", "times": "1/2", "rev-vdW-DF2": [1.65, 1.65, 0.3, 3.3, 5.3], "r²SCAN+rVV10": [2.08, 2.08, -4.2, -0.5, 2.1], "optB88-vdW": [2.04, 2.04, -3.8, -0.1, 2.4], "RPBE": [-0.42, 0.0, 13.0, 13.1, 13.1], "log10_prefactor": 17.8}, {"step": "vtms* → vtms(g)", "values": "as above"}, {"step": "Cu* → Cu(s)", "times": "1/2", "values": "as above"}]}, "by_thermodynamics": {"Cu(hfac)(vtms)": {"reaction": "Cu(hfac)(vtms)(g) → SiO2(s) + Cu(s) + 33/4 C(s) + 7/4 CH4(g) + 6 HF(g)", "electronic energy, and free energy at 200, 300 and 400 °C with each gas at 1 bar, in eV": {"rev-vdW-DF2": [-8.85, -13.02, -13.82, -14.61], "r²SCAN+rVV10": [-8.83, -13.0, -13.8, -14.59], "optB88-vdW": [-8.92, -13.08, -13.89, -14.68], "RPBE": [-7.66, -11.83, -12.64, -13.43]}}, "O3": {"reaction": "6 Cu(s) + O3(g) → 3 Cu2O(s)", "electronic energy, and free energy at 200, 300 and 400 °C with each gas at 1 bar, in eV": {"rev-vdW-DF2": [-5.54, -4.78, -4.64, -4.49], "r²SCAN+rVV10": [-6.23, -5.47, -5.32, -5.18], "optB88-vdW": [-6.18, -5.42, -5.28, -5.13], "RPBE": [-4.46, -3.7, -3.56, -3.41]}}}, "decomposition_in_the_gas": {"method": "Single points in Gaussian bases in our DFT code, on PBE0-D3(BJ) structures, for the single steps that a search with the learned potential OrbMol-v2 found likeliest. Saddles have transition-state theory's rates, and bonds that break without one a ceiling, from rejoining at every collision. Surfaces, chains and routes of several steps aren't counted, and can be far faster. Against 5 measured rates of silanes' and aluminium alkyls' eliminations at high pressure, the rates were off by a mean factor of 18.1 in ωB97M-V, 19.8 in PBE0-D3(BJ) and 86.0 in r²SCAN-D4. So ωB97M-V missed our pass mark (tenfold, with differences under 50% off and 85% right in sign). No transition metal's rate was checked, nor the slowing at low pressure. These rates aren't in the simulation.", "Cu(hfac)(vtms)": {"fastest_at_400_°C": "Cu(hfac)(vtms) → Cu(hfac) + vtms", "log10 of a ceiling on the calculated channels' forward rate per second at 200, 300 and 400 °C": {"ωB97M-V": [1.1, 4.4, 6.4], "PBE0-D3(BJ)": [-0.4, 3.1, 5.6], "r²SCAN-D4": [-4.1, 0.1, 3.0], "ωB97M(2)": [-2.0, 1.8, 4.5], "CCSD(T)": [-1.2, 2.4, 5.0]}}, "O3": {"fastest_at_400_°C": "O3 → O2 + O", "log10 of a ceiling on the calculated channels' forward rate per second at 200, 300 and 400 °C": {"ωB97M-V": [0.5, 1.8, 2.7], "PBE0-D3(BJ)": [0.5, 1.8, 2.7], "r²SCAN-D4": [-1.4, 0.2, 1.4], "ωB97M(2)": [0.3, 1.6, 2.5], "CCSD(T)": [-1.6, 0.1, 1.3]}}}}, "one_simulated_cycle": {"about": "Cycle 15 of rev-vdW-DF2's simulation at 625 °C, on each nm². Only the largest amounts are given.", "doses": [{"dose": "Cu(hfac)(vtms)", "gases_given_off_less_taken_up": {"CO(g)": 3.9, "CF4(g)": 3.2, "Cu(hfac)(vtms)(g)": -2.6, "vtms(g)": 2.6, "HF(g)": 2.6, "CO2(g)": 2.5, "CF2O(g)": 0.12}, "left_after_its_purge": {"F*": 1.5, "C2*": 1.2, "CCO*": 0.42}}, {"dose": "O3", "gases_given_off_less_taken_up": {"O2(g)": 19000000, "O3(g)": -12000000, "CO2(g)": 2.6, "CO(g)": 0.74}, "left_after_its_purge": {"O*": 4.3, "F*": 1.6}}]}}